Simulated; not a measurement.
{"formula": "CoMnTeO6", "space_group": "P4_2nm", "property": "band gap and magnetic moments under pressure", "method": {"name": "r²SCAN+U (U = 2.3 eV on Co and 1.7 eV on Mn), from cells of slightly less and more volume with the shape and atoms relaxed, at 0 K", "program": "dft", "known_error": "In our tests of r²SCAN on nine mostly stiff crystals without moments, the gap's dE/d ln V was on average 1.0 eV from the measured one and its dE/dP 7 meV per GPa, though a soft crystal's error per GPa can be many times that, and those tests say nothing of a magnet's slopes."}, "notes": ["The slopes leave out spin–orbit coupling, which can change them.", "The remaining notes are on the crystal's structure and ground state.", "In our tests on oxides, the gap in r²SCAN with a U missed measured ones by 0.5 eV on average, and was about as often too wide as too narrow.", "r²SCAN+U can choose the wrong magnetic order, or give one to a crystal that really has none."], "caution": "The crystal's structure or ground state is in some doubt; see the notes after the results.", "values": {"gap_slope_with_pressure_meV_per_GPa": 12.2, "gap_slope_with_log_volume_eV": -2.45, "least_direct_gap_slope_with_log_volume_eV": -3.72, "log_moment_slope_with_log_volume": 0.32, "hydrostatic_bulk_modulus_GPa": 202}, "structure": {"cell": {"a": 4.555, "c": 9.032}, "sites": [["Co", "2a", 0, 0, 0], ["Mn", "2a", 0, 0, 0.3306], ["Te", "2a", 0, 0, 0.6674], ["O", "4c", 0.2012, 0.2012, 0.8258], ["O", "4c", 0.1997, 0.1997, 0.1737], ["O", "4c", 0.1871, 0.1871, 0.4979]], "relaxed_in": "r²SCAN+U (U = 2.3 eV on Co and 1.7 eV on Mn)", "starting_structure": "a calculated one from the Alexandria database"}, "ground_state": {"method": "r²SCAN+U", "program": "dft", "energy_above_hull_meV_per_atom": 0, "band_gap_eV": 0.5, "band_gap_with_spin_orbit_eV": 0.5, "magnetic_order": "ferromagnetic"}, "notes_on_the_results": {"notes": ["With 2% less and more volume (steps of 0.02 in ln V), and the shape and atoms relaxed, in the same magnetic order, the pressure changes by +4.24 and −3.82 GPa, which is a bulk modulus of 202 GPa. Each 1% of volume changes a by 0.39% and c by 0.23%.", "The r²SCAN+U gap changes by +48 meV when squeezed and by −50 meV when stretched, so dE/d ln V is −2.45 eV and dE/dP is 12.2 meV per GPa.", "The least direct gap changes by +74 meV when squeezed and by −75 meV when stretched, so its dE/d ln V is −3.72 eV and its dE/dP is 18.5 meV per GPa.", "The integral of the spin density's size, which is 0.71 μB per atom, changes by −0.60% when squeezed and by +0.68% when stretched, so d ln m/d ln V is 0.32. The net moment doesn't change.", "The remaining notes are on the crystal's structure and ground state.", "The gap depends on the magnetic order: on the k-points of the final runs in r²SCAN+U, an order with opposed spins at +15.7 meV per Co or Mn atom has a gap about 0.5 eV wider than the given order's."]}, "run_times": {"this_property": ["r²SCAN+U relaxation in a fixed cell, 5 runs (18 atoms, 192 k-points, spin-polarised): from 21 s (1 step) to 47 s (4 steps) on 16 vCPUs (AMD EPYC), summing to 2.8 min.", "r²SCAN+U single point with band energies, 3 runs (18 atoms, 192 k-points, bands at 32 k-points, spin-polarised): 18 to 19 s each on 16 vCPUs (AMD EPYC), summing to 56 s.", "Together these used 60 vCPU-minutes."]}}